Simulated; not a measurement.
{"formula": "CrVAsO6", "space_group": "P4_2nm", "property": "relaxed structure and formation energy", "method": {"name": "r²SCAN+U (U = 1 eV on Cr and 1 eV on V)", "program": "dft", "known_error": "On oxides and halides with a U in our tests, it missed measured formation enthalpies by 0.03 eV per atom and volumes by 1% on average. Its competing phases and elements may have used any of our builds. Put on one zero, their energies agreed within 0.13 meV per atom in nine of ten, but about one magnetic run in fifty ended in another state."}, "notes": ["A learned potential took the relaxation's first steps, and DFT finished it. No distortion of lower symmetry was looked for, except any that an order of spins or orbitals brings, so the crystal may be unstable against one.", "The hull is built from a list of measured and predicted phases of these elements, in the same method. Most of those were relaxed by a learned potential and then loosely by DFT, which in a few left the potential's cell as it was.", "The energies of the metals with a U, and of O₂, F₂ and Cl₂, each have a shift that is fitted to measured formation enthalpies.", "A label such as O1 counts that element's sites, in the structure's order.", "The formation energy is relative to Cr's fitted energy, V's fitted energy, black As (not its usual form) and O₂'s fitted energy.", "Our list of phases has no other structure of this formula, so none was compared.", "In our tests on oxides, the gap in r²SCAN with a U missed measured ones by 0.5 eV on average, and was about as often too wide as too narrow.", "r²SCAN+U can choose the wrong magnetic order, or give one to a crystal that really has none."], "caution": "Some of these results are doubtful; see the notes after them.", "structure": {"cell": {"a": 4.441, "c": 8.74}, "sites": [["Cr", "2a", 0, 0, 0], ["V", "2a", 0, 0, 0.3309], ["As", "2a", 0, 0, 0.6642], ["O", "4c", 0.1883, 0.1883, 0.503], ["O", "4c", 0.1944, 0.1944, 0.8217], ["O", "4c", 0.2077, 0.2077, 0.1662]], "relaxed_in": "r²SCAN+U (U = 1 eV on Cr and 1 eV on V)", "before_relaxation": {"source": "a calculated one from the Alexandria database", "space_group": "P4_2nm", "cell": {"a": 4.505, "c": 8.947}, "sites": [["Cr", "2a", 0, 0, 0], ["V", "2a", 0, 0, 0.3333], ["As", "2a", 0, 0, 0.6658], ["O", "4c", 0.1873, 0.1873, 0.5048], ["O", "4c", 0.1937, 0.1937, 0.8229], ["O", "4c", 0.2051, 0.2051, 0.1683]]}}, "values": {"formation_energy_eV_per_atom": -2.065, "energy_above_hull_meV_per_atom": 0, "band_gap_eV": 1.14, "gap_is_direct": true, "least_direct_gap_eV": 1.14, "density_g_per_cm3": 5.28, "volume_Å3_per_atom": 9.57, "magnetic_order": "antiferromagnetic", "kind_of_order_is_decided_in_this_method": true, "net_moment_μB_per_formula_unit": 0.0, "dimensions_of_bonding": 3, "is_polar": true, "nearest_neighbours_Å": {"As–O": 1.84, "V–O": 1.91, "Cr–O": 1.95}, "neighbours": {"Cr": "6 O (2 at 1.95, 2 at 1.96 and 2 at 1.98 Å) [CrO₆ octahedron, angles 76 to 100°]", "V": "6 O (2 at 1.91, 2 at 1.92 and 2 at 1.94 Å) [VO₆ octahedron, angles 76 to 100°]", "As": "6 O at 1.84 Å [AsO₆ octahedron, angles 80 to 98°]", "O1": "1 As at 1.84 Å, 1 V at 1.91 Å and 1 Cr at 1.96 Å", "O2": "1 As at 1.84 Å, 1 V at 1.92 Å and 1 Cr at 1.98 Å", "O3": "1 As at 1.84 Å, 1 V at 1.94 Å and 1 Cr at 1.95 Å"}, "shortest_distances_of_other_pairs_Å": {"Cr–V": 2.89}, "lowest_mixture_of_other_formulas": [{"formula": "CrAsO4", "space_group": "Pbcn", "share_of_atoms": 0.444, "formation_energy_eV_per_atom": -1.836, "structure_is_from": "our own calculations"}, {"formula": "V2O2(AsO4)", "space_group": "P2_12_12_1", "share_of_atoms": 0.333, "formation_energy_eV_per_atom": -2.12, "structure_is_from": "the Materials Project"}, {"formula": "CrVO4", "space_group": "Cmcm", "share_of_atoms": 0.222, "formation_energy_eV_per_atom": -2.367, "structure_is_from": "the Materials Project"}], "energy_above_that_mixture_meV_per_atom": -16}, "notes_on_the_results": {"notes": ["Through its 6 O, Cr shares edges with 1 V and 1 As, and corners with 4 V and 4 As. Through its 6 O, V shares edges with 1 Cr and 1 As, and corners with 4 Cr and 4 As. Through its 6 O, As shares edges with 1 Cr and 1 V, and corners with 4 Cr and 4 V.", "The relaxed crystal is itself among the listed phases, one from Alexandria.", "Occupations of the d shells' natural orbitals, out of 1 for each spin, with U = 1 eV on Cr and 1 eV on V: Cr, majority 0.97 × 2, 0.96, 0.31, 0.30 and minority 0.24 × 2, 0.10 × 2, 0.07; V, majority 0.96, 0.34, 0.30, 0.26 × 2 and minority 0.29 × 2, 0.18, 0.17, 0.08.", "The electrons with a U may settle in several states, and this is the lowest that a search found in this cell.", "The band gap is direct, at M."]}, "run_times": {"relaxation_and_ground_state": ["The learned potential PET-OMat, first guess at the structure, which DFT may not use (18 atoms): 7 s on 4 vCPUs (Intel Xeon).", "r²SCAN+U single point, 17 runs: from 12 s (18 atoms, 75 k-points, light settings) to 49 s (18 atoms, 216 k-points, spin-polarised) on 4 vCPUs (AMD EPYC), summing to 7.4 min.", "r²SCAN+U single point, 5 runs (spin-polarised): from 12 s to 23 s (both of those: 36 atoms, 32 k-points, light settings) on 16 vCPUs (AMD EPYC), summing to 84 s.", "r²SCAN+U search for the lowest filling of the orbitals, 2 runs (18 atoms, 18 k-points, spin-polarised, light settings): 17 to 72 s each on 4 vCPUs (AMD EPYC).", "r²SCAN+U relaxation, 2 runs (18 atoms, 75 k-points, spin-polarised, 6 steps): 13 to 18 s each on 16 vCPUs (AMD EPYC).", "r²SCAN+U single point with band energies, 2 runs (18 atoms, 216 k-points, spin-polarised): 20 s (bands at 13 k-points) and 31 s (bands at 86 k-points) on 16 vCPUs (AMD EPYC).", "Together these used 80 vCPU-minutes."]}}